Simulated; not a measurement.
{"formula": "CoSi", "space_group": "Pm-3m", "property": "surface energy and work function", "of": {"face": "(1 1 1)", "termination": "half a plane of Si, with Co at 0.80 Å beneath it as cut"}, "method": {"name": "r²SCAN on a slab", "program": "dft", "known_error": "In our r²SCAN tests on four faces of Fe and Ni, work functions were 0.25 to 1.0 eV too low, and Fe's mean surface energy matched measurement; other magnets' are untested."}, "notes": ["The slab was started in the crystal's magnetic order, and no other was tried at the face.", "The surface stress is rough: in our test on one face of a metal, it went from 0.8 to 1.9 N/m with the mesh and the thickness.", "The moments are sizes, for each element's outermost atoms, however deep those lie. Each is within a sphere whose radius is about 0.4 of its atom's shortest bond, so a change in that bond at the face changes the value by that alone.", "The cut leaves half of one plane on each side, and a face that ends in a whole plane can have very different values.", "The cut breaks 45.4 Co–Si (2.39 Å) and 22.7 Co–Co (2.76 Å) bonds per nm², for the two new faces together.", "The slab is bare and stoichiometric. A learned potential (PET-OMat) chose its cut and starting positions, from which r²SCAN relaxed it. A reconstruction may have been missed, and no other thickness was tried.", "The remaining notes are on the crystal's structure and ground state.", "A real form can lie above another if it is made at high pressure or temperature. DFT can also misrank two forms, as r²SCAN puts rutile above anatase, and hcp Co above bcc.", "r²SCAN puts the magnetic metals Cr, Fe and Co too low in energy beside many of their compounds, so one that has been made can seem unstable, most of all where that element is among its competing phases.", "r²SCAN can give a metal moments that are too large, or that the real one lacks, and can choose the wrong order."], "caution": "The crystal's structure or ground state is in some doubt; see the notes after the results.", "structure": {"cell": {"a": 2.763}, "sites": [["Co", "1a", 0, 0, 0], ["Si", "1b", 0.5, 0.5, 0.5]], "relaxed_in": "r²SCAN", "starting_structure": "a calculated one from the Materials Project", "slab": {"atoms": 28, "thickness_A": 11.2, "surface_cell": {"a": 3.91, "b": 6.77, "gamma": 90.0}}}, "values": {"surface_energy_J_per_m2": 1.52, "work_function_eV": 4.81, "tensile_surface_stress_averaged_over_directions_N_per_m": 3.6, "outer_atoms_move_out_from_slab_middle_A": {"Si": -0.13}, "moment_within_spheres_of_topmost_atoms_μB": {"Co": 0.69}, "their_moment_within_spheres_in_the_crystal_μB": {"Co": 0.97}}, "measured": ["Measured on CoSi (P213): work function 4.87 eV (polycrystal)."], "ground_state": {"method": "r²SCAN", "program": "dft", "energy_above_hull_meV_per_atom": 154, "magnetic_order": "ferromagnetic"}, "notes_on_the_results": {"notes": ["Another cut of this face gives 1.38 J/m².", "The remaining notes are on the crystal's structure and ground state.", "The crystal lies 154 meV per atom above another structure of this formula, a measured one (COD 1010036) in space group P2_13."]}, "run_times": {"this_property": ["The learned potential PET-OMat, first guess at the structure, which DFT may not use (2 atoms): 11 s on 4 vCPUs (AMD EPYC).", "The learned potential PET-OMat, screening and relaxations of candidate slabs, 3 runs (at most 96 atoms): from 18 s (1 face) to 41 s (7 faces) on 16 vCPUs (AMD EPYC), summing to 79 s.", "r²SCAN relaxation in a fixed cell, 4 runs (spin-polarised, cell with vacuum): from 21 s (14 atoms, 140 k-points, 5 steps) to 74 s (28 atoms, 60 k-points, 8 steps) on 16 vCPUs (AMD EPYC), summing to 3.2 min.", "r²SCAN single point, 4 runs (spin-polarised): from 18 s (2 atoms, 9,520 k-points) to 96 s (4 atoms, 4,592 k-points) on 4 vCPUs (AMD EPYC), summing to 3.0 min.", "r²SCAN single point, 3 runs (spin-polarised, cell with vacuum): from 45 s (24 atoms, 196 k-points) to 76 s (28 atoms, 112 k-points) on 16 vCPUs (AMD EPYC), summing to 3.1 min.", "Together these used 2.3 vCPU-hours.", "These runs were for 4 cuts of its faces together."]}}